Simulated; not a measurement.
{"material": "amorphous Ge₄₀Te₄₃S₁₇", "nominal_atomic_percent": {"Ge": 40.0, "S": 17.0, "Te": 43.0}, "how_its_cells_were_made": "A learned potential (a NEP) cooled 6 melts of about 100 atoms (starting temperature 1200 K) at 0.7 K/ps, under 0.3 GPa, and another, PET-MAD, annealed them. VASP, in r²SCAN+rVV10 without spin, then relaxed each glass's atoms and volume at 0 K. The melts were cooled under a load, which was chosen to bring six trial glasses near their measured densities. So fast a quench leaves more disorder than a real glass has, and the composition may really crystallise or unmix.", "cell": "Number 2 of 6. One cell's values scatter about the glass's.", "atoms_in_the_cell": {"Ge": 40, "S": 17, "Te": 43}, "structure": {"method": "A learned potential's quench, last relaxed in r²SCAN+rVV10 by our DFT code.", "cubic_cell_side_angstrom": 14.559, "positions_angstrom": {"Ge": [[1.69, 4.29, 5.78], [14.27, 3.37, 3.3], [11.04, 12.57, 9.23], [8.89, 2.4, 10.14], [8.07, 5.1, 7.52], [0.05, 13.41, 1.92], [4.74, 9.94, 4.64], [3.49, 7.49, 14.2], [3.4, 1.5, 7.95], [4.93, 1.11, 0.39], [11.27, 2.45, 2.2], [0.32, 0.5, 9.6], [14.25, 12.17, 8.04], [5.53, 8.27, 12.88], [12.65, 11.04, 5.84], [7.68, 13.43, 10.6], [10.51, 5.45, 10.41], [3.12, 4.29, 12.82], [0.25, 8.36, 7.17], [11.13, 14.12, 4.77], [11.31, 0.22, 10.29], [4.09, 14.28, 4.16], [6.58, 1.78, 9.03], [11.63, 7.81, 5.01], [0.88, 11.7, 11.93], [4.25, 0.83, 10.78], [2.21, 11.89, 6.04], [7.82, 6.67, 5.71], [12.73, 6.42, 13.33], [5.38, 3.36, 4.85], [7.6, 0.28, 2.99], [8.77, 7.59, 14.35], [6.31, 9.07, 1.83], [3.97, 8.75, 8.11], [3.26, 0.89, 13.09], [1.17, 7.47, 13.25], [11.69, 8.62, 1.65], [13.44, 10.16, 0.62], [2.91, 11.16, 0.07], [7.65, 7.84, 9.36]], "S": [[12.52, 4.5, 2.51], [7.49, 14.26, 8.56], [1.44, 2.33, 9.02], [3.63, 3.56, 6.78], [12.79, 11.29, 9.65], [13.45, 14.44, 8.01], [2.68, 10.31, 12.45], [6.82, 5.77, 9.25], [6.79, 10.32, 3.61], [14.55, 5.97, 14.54], [7.19, 6.76, 12.9], [0.98, 10.15, 1.29], [1.82, 2.6, 13.52], [3.76, 5.33, 0.15], [9.19, 4.11, 11.59], [7.77, 7.38, 1.8], [10.82, 1.94, 8.97]], "Te": [[3.21, 11.93, 3.43], [6.64, 3.04, 14.51], [10.63, 5.02, 7.88], [9.05, 11.27, 10.32], [13.86, 7.21, 3.78], [3.47, 1.61, 2.5], [2.14, 0.08, 5.88], [13.54, 13.28, 4.46], [13.44, 8.96, 12.68], [10.54, 5.67, 0.03], [1.52, 9.36, 9.24], [12.18, 8.39, 7.52], [10.16, 12.51, 6.7], [6.36, 13.62, 1.07], [13.42, 0.63, 11.75], [10.87, 10.05, 3.87], [9.95, 5.93, 4.35], [1.94, 4.78, 3.23], [10.12, 9.81, 14.28], [13.84, 1.49, 1.51], [1.56, 13.58, 13.87], [3.79, 8.33, 2.08], [12.58, 12.59, 0.3], [6.44, 14.17, 5.26], [7.46, 2.77, 6.61], [11.06, 2.12, 4.96], [5.57, 6.11, 4.64], [5.24, 3.3, 11.7], [9.8, 13.51, 2.6], [14.01, 2.9, 5.88], [2.1, 6.05, 11.2], [7.65, 2.88, 2.66], [9.27, 0.46, 12.05], [1.75, 6.29, 7.41], [6.3, 10.41, 14.14], [9.89, 7.95, 10.75], [5.47, 13.16, 11.81], [5.67, 9.31, 10.41], [1.97, 13.03, 9.71], [0.53, 9.54, 4.81], [7.99, 8.93, 6.98], [4.69, 11.31, 7.05], [13.0, 5.2, 11.05]]}}, "density": {"method": "The volume that VASP's r²SCAN+rVV10 gave after the learned potential's quench.", "known_error": "It was about 4% under the measured density in 32 chalcogenide glasses and films.", "g_per_cm3": 4.81}, "thermal_conductivity": {"method": "Calculated by the harmonic theory of Allen and Feldman, in r²SCAN+rVV10 without spin, by our plane-wave PAW DFT code. That relaxed the cell's atoms again at its volume, to 0.003 eV/Å, and found its force constants by perturbation theory, at 300 eV and Γ. They were interpolated to 4×4×4 wavevectors, with the long-ranged forces of the Born charges. A mode's diffusivity sums its couplings to the others by the heat flux, and we gave that sum's delta function a Gaussian's standard deviation of 0.39 meV, which is four spacings of the lower half of the modes. The modes have Bose–Einstein statistics, and the structure is frozen at every temperature. Anharmonicity, the long free paths of sound waves, any electrons' heat and a film's interfaces are left out.", "known_error": "It usually reads low, and it failed its check on changes. For about 35 chalcogenide glasses and films at room temperature, it gave a median of about 0.75 of the measured value, and 0.6 to 1.15 for eight in ten. Most bulk selenides read about 0.7, as did Ge₂Sb₂Te₅, the best-measured film, while one laboratory's films and two Te-rich glasses mostly read high. It followed the changes among bulk Ge–Ga–Se glasses, but among like tellurides it did worse than assuming none. Other temperatures are unchecked, and many such glasses soften or crystallise below 600 K.", "at_300_k_w_per_m_k": 0.141, "along_x_y_and_z_at_300_k_w_per_m_k": [0.156, 0.133, 0.134], "by_temperature_w_per_m_k": {"100 K": 0.129, "150 K": 0.136, "200 K": 0.139, "250 K": 0.14, "300 K": 0.141, "400 K": 0.142, "500 K": 0.142, "600 K": 0.143}}, "dielectric_response": {"method": "Perturbation theory in r²SCAN+rVV10 by our DFT code, on one shifted k-point, with the ions' part from the harmonic modes at Γ. One soft mode can dominate that part in a cell.", "known_error": "These weren't checked against measurements, and defect levels in a quenched cell's gap can inflate them. In 99 chalcogenide cells the electronic constant was a median 6% above that of a method in VASP, and the static one 9%. In this cell, the program warned that the k-points may be too few for this response.", "electronic_dielectric_constant": 11.7, "static_dielectric_constant": 18.6, "mean_born_charges_e": {"Ge": 2.16, "S": -2.09, "Te": -1.18}}, "run_times": ["r²SCAN+rVV10 relaxation, perturbation theory with a field and Allen–Feldman sums in our DFT code (100 atoms): 936 s on 16 vCPUs (AMD EPYC)."]}